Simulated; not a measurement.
{"formula": "Na3Hg2", "space_group": "P4_2/mnm", "property": "relaxed structure and formation energy", "method": {"name": "r²SCAN", "program": "our DFT code", "known_error": "On alloys and other crystals with few anions or none in our tests, it missed measured formation enthalpies by 0.05 eV per atom and volumes by 1.5% on average. Its competing phases and elements may have used any of our builds. Put on one zero, their energies agreed within 0.13 meV per atom in nine of ten, but about one magnetic run in fifty ended in another state."}, "notes": ["A learned potential took the relaxation's first steps, and DFT finished it. No distortion of lower symmetry was looked for, except any that an order of spins or orbitals brings, so the crystal may be unstable against one.", "The values with spin–orbit coupling rest on a further run, with no atom moved. All the others leave it out. In our tests on six compounds, our DFT code and VASP differed by 0.01 eV per atom on average in the coupling's effect on the formation energy.", "The hull is built from a list of measured and predicted phases of these elements, in the same method. Most of those were relaxed by a learned potential and then loosely by DFT, which in a few left the potential's cell as it was.", "The states at the Fermi level are averaged over about 0.1 eV.", "A label such as Na1 counts that element's sites, in the structure's order.", "The formation energy is relative to bcc Na and solid Hg."], "caution": "Some of these results are doubtful; see the notes after them.", "values": {"formation_energy_eV_per_atom": -0.23, "energy_above_hull_meV_per_atom": 0, "cohesive_energy_eV_per_atom": 1.06, "band_gap_eV": 0.0, "states_at_fermi_level_per_eV_per_atom": 0.35, "unenhanced_sommerfeld_coefficient_mJ_per_K2_per_mol_of_atoms": 0.82, "density_g_per_cm3": 5.68, "volume_Å3_per_atom": 27.49, "magnetic_order": "none", "formation_energy_with_spin_orbit_eV_per_atom": -0.256, "band_gap_with_spin_orbit_eV": 0.0, "states_at_fermi_level_with_spin_orbit_per_eV_per_atom": 0.34, "dimensions_of_bonding": 3, "is_polar": false, "nearest_neighbours_Å": {"Hg–Hg": 2.95, "Na–Hg": 3.12}, "neighbours": {"Na1": "4 Hg at 3.36 Å and 10 Na (4 at 3.59, 4 at 3.79 and 2 at 3.85 Å)", "Na2": "6 Hg (2 at 3.15 and 4 at 3.28 Å) and 9 Na (1 at 3.36 and 8 at 3.79 to 3.93 Å)", "Na3": "6 Hg (2 at 3.12 and 4 at 3.23 Å) and 8 Na (4 at 3.59, 2 at 3.90 and 2 at 3.93 Å)", "Hg": "2 Hg at 2.95 and 3.01 Å and 8 Na at 3.12 to 3.36 Å"}, "lowest_mixture_of_other_formulas": [{"formula": "NaHg", "space_group": "Cmcm", "share_of_atoms": 0.56, "formation_energy_eV_per_atom": -0.266, "structure_is_from": "the Materials Project"}, {"formula": "Na8Hg3", "space_group": "R-3c", "share_of_atoms": 0.44, "formation_energy_eV_per_atom": -0.164, "structure_is_from": "the Materials Project"}], "energy_above_that_mixture_meV_per_atom": -9}, "measured": ["Measured at 193 K: a = 8.459 Å and c = 7.708 Å (Tkachuk and Mar, Acta Crystallographica E, 2006; COD 2209338). The relaxed volume is 0.3% smaller. In the measured cell, the relaxed fractional coordinates put every atom within 0.02 Å of its measured place.", "The measured enthalpy of formation is −0.179 eV per atom, at 291 K, taken here to be of the form with space group P4_2/mnm (quoted by McKisson and Bromley, Report UCRL-578, 1950). Measured enthalpies take mercury as liquid, and the calculation as solid.", "A measured enthalpy of formation is usually for about 298 K, and from the elements in their standard states. It includes zero-point motion and the heat that the compound and its elements take up from 0 K, which a calculated formation energy leaves out.", "Measured: density 5.66 g/cm³ (Na3Hg2 type, X-ray density from lattice parameters).", "Measured: formation enthalpy -86.4 kJ/mol (at 291 K).", "Measured: formation enthalpy -21.9 kcal/mol (298 K).", "Measured: formation enthalpy -94.4 kJ/mol.", "Measured: volume 27.57 Å³/atom (193 K, diffraction).", "Measured: volume 28.31 Å³/atom (diffraction)."], "structure": {"cell": {"a": 8.447, "c": 7.703}, "sites": [["Na", "4d", 0, 0.5, 0.25], ["Na", "4f", 0.1408, 0.1408, 0], ["Na", "4g", 0.2949, 0.7051, 0], ["Hg", "8j", 0.3739, 0.3739, 0.1914]], "relaxed_in": "r²SCAN", "before_relaxation": {"source": "a measured one from the Crystallography Open Database", "space_group": "P4_2/mnm", "cell": {"a": 8.459, "c": 7.708}, "sites": [["Na", "4d", 0, 0.5, 0.25], ["Na", "4f", 0.1419, 0.1419, 0], ["Na", "4g", 0.294, 0.706, 0], ["Hg", "8j", 0.3751, 0.3751, 0.1904]]}}, "notes_on_the_results": {"notes": ["Learned potentials relaxed some other structures of this formula and put them higher, and DFT didn't calculate them, so one may still be lower.", "The relaxed crystal is itself among the listed phases, one from the Materials Project, and the Materials Project or the COD lists a sample in its space group.", "No lower state came from starting with parallel or opposed spins."]}, "run_times": {"relaxation_and_ground_state": ["Our DFT code, r²SCAN single point, 7 runs (20 atoms): from 16 s (54 k-points, light settings) to 36 s (54 k-points, spin-polarised, light settings) on 4 vCPUs (AMD EPYC), summing to 3.0 min.", "Our DFT code, r²SCAN single point, 6 runs: from 13 s (20 atoms, 160 k-points) to 46 s (40 atoms, 32 k-points, spin-polarised, light settings) on 16 vCPUs (AMD EPYC), summing to 2.4 min.", "Our DFT code, r²SCAN relaxation, 2 runs (20 atoms): 16 s (5×5×5 k-mesh, 6 steps) and 20 s (160 k-points, 5 steps) on 16 vCPUs (AMD EPYC).", "Our DFT code, r²SCAN single point with band energies (20 atoms, 5×5×5 k-mesh, bands at 54 k-points): 20 s on 16 vCPUs (AMD EPYC).", "Our DFT code, r²SCAN single point with density of states (20 atoms, 36 k-points, 288-point k-mesh for the density of states): 12 s on 16 vCPUs (AMD EPYC).", "Our DFT code, r²SCAN+SOC single point with density of states (20 atoms, 36 k-points, 288-point k-mesh for the density of states): 44 s on 16 vCPUs (AMD EPYC).", "Together these used 80 vCPU-minutes."]}}